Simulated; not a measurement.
{"formula": "ScVO4", "space_group": "I4_1/a", "property": "point defect", "of": {"defect": "Pr on Sc's site"}, "method": {"name": "r²SCAN supercell at one k-point, searched from several starting structures in PBEsol, relaxed in VASP, given its energies by single points in our DFT code, corrected for its size, and set against HSE06's band edges, with the 4f electrons of Pr held in the core, as many as Pr³⁺ has", "program": "VASP 6.6.1 for the supercells' structures, with our DFT code for their energies, our DFT code for the band edges and the permittivity, and pydefect 0.10.1 for the correction", "known_error": "This sort of defect wasn't checked systematically, but donors' levels deeper than 0.1 eV were 0.4 eV from measured ones on average, and anion vacancies' 0.6 eV; any level at which the 4f shell of Pr gains or loses an electron is missing, and so is any charge that needs one; formation energies were 0.5 eV off for Schottky and Frenkel pairs, nearly all in halides, and a like calculation of neutral oxygen vacancies was 0.8 eV off. All those tests but the oxygen vacancies' had VASP's energies for the supercells, and not our DFT code's. The cells weren't relaxed again in our DFT code, which would usually change the energies only slightly."}, "notes": ["Charges from +2 to −2 were calculated, in a supercell of 96 atoms whose images lie 9.7 Å apart. There, at one mean-value k-point, away from Γ, VASP relaxed 15 defect structures with PBEsol, and then, with r²SCAN, the best at each charge that the defect held. A relaxation stops, often at its first step in the second functional, once it is predicted to gain under 4 meV more in the first or 8 meV in the second, and that gain is counted. One that runs out of steps may have up to 50 meV left. The size correction (after Kumagai and Oba) uses a static permittivity of 16 to 25 by axis.", "The 4f electrons of Pr are held in the core, so any band edge, level or trapping that they would bring is left out.", "O₂ is taken as no richer than at 1000 K and 1 bar, and all else is at 0 K.", "The remaining notes are on the crystal's structure and ground state.", "In our tests on thirteen oxides of pentavalent V, the gap in r²SCAN was from 13% narrower than the measured one to 30% wider, and more often wider."], "caution": "Some of these results are doubtful; see the notes after them.", "values": {"host_band_gap_eV": 3.98, "stable_charges": [0], "further_charges_may_be_stable": true, "transition_levels": [], "formation_energy_with_fermi_level_at_valence_band_top_eV": {"0": 0.96}, "formation_energy_with_fermi_level_in_mid_gap_eV": 0.96, "growth_for_these_energies": {"favours_the_defect": "most", "chemical_potentials_from_elements_at_0_K_eV": {"Pr": -8.99, "Sc": -8.27}, "in_equilibrium_with": ["solid PrVO₄ from the Materials Project"]}}, "structure": {"origin_choice": 2, "cell": {"a": 4.851, "c": 10.621}, "sites": [["Sc", "4a", 0, 0.25, 0.125], ["V", "4b", 0, 0.25, 0.625], ["O", "16f", 0.1617, 0.0111, 0.2928]], "relaxed_in": "r²SCAN", "starting_structure": "a calculated one from the Open Quantum Materials Database"}, "ground_state": {"method": "r²SCAN", "program": "our DFT code", "energy_above_hull_meV_per_atom": 24, "magnetic_order": "none"}, "notes_on_the_results": {"notes": ["Aligned by the mean electrostatic potential, HSE06's valence-band top lies 0.66 eV below r²SCAN's, and its conduction-band bottom 0.58 eV above r²SCAN's, whose gap is 2.74 eV with the supercell's settings. Unless it is said below, a deep level stays put while those edges move, so its depth changes by that edge's shift.", "The formation energies and levels are from single points in our DFT code with r²SCAN, at the same k-point, on the structures that VASP relaxed: the perfect cell's and the defect's at charges of +2 and 0, and also as the trapped hole distorts it. The elements' energies are our DFT code's too, as the chemical potentials are. The structures, the spins, the orbitals that decide which states count and the relaxation that follows a capture are VASP's. So are r²SCAN's own gap and band edges above. Our DFT code holds the 4f electrons of Pr in the core too, with an f projector that was set by agreement with VASP.", "At a charge of 0, it has 8 O at 2.40 Å, where Sc had 8 O at 2.19 to 2.27 Å. At a charge of +2, it has 8 O at 2.34 to 2.48 Å, where Sc had 8 O at 2.19 to 2.27 Å, and one O atom has moved 1.0 Å off its site.", "The following capture's numbers are only for information, and aren't settled, since the energy of one of its two charges isn't. At a charge of +1 the defect can capture an electron from the conduction-band bottom, which frees 3.61 eV. The atoms then move, by 1.9 amu^½ Å in mass-weighted distance, and give 0.75 eV to phonons, so the emission peaks at 2.86 eV. Of that relaxation, 0.22 eV is the correction for the cell's size, mostly for the ions' polarisation beyond it. The motion and its forces are only those within the cell. By the forces that set off that motion, the phonons' mean energy is 73 meV, and so the Huang–Rhys factor is 10. That makes the band 0.55 eV wide at half its height in the cold, and 0.59 eV at 300 K. The two states' parabolas cross 2.7 eV up, which is the classical barrier to capture without light. Any error in HSE06's gap passes into these energies. This capture is at the level (+1/0), 0.37 eV above the valence-band top and 3.61 eV below the conduction-band bottom. That isn't among the levels above, since the state at a charge of +1 misses being stable by 0.18 eV where it comes nearest. In that state the hole traps itself. It is shared by two O, which close from 2.52 to 2.29 Å and hold 42% and 20% of its orbital.", "At a charge of +2, but for the move of the valence-band top to HSE06's, holes are bound hardly more deeply than in the perfect crystal, if at all, and may lie on the host. So that charge isn't counted. The charge +1 misses being stable by 0.18 eV. But its hole is taken to move with the valence-band top from r²SCAN to HSE06, which adds 0.66 eV, while those at +2 aren't, in much the same structure. So it may be stable, and its energy and levels aren't settled. Whether a charge more positive than 0 is stable isn't known, since that turns on an energy that this method can't give.", "These numbers aren't settled, and are only for information. With the Fermi level at the valence-band top, the formation energy came out at −0.14 eV at a charge of +2 and 0.59 eV at +1. A localised carrier's energy is from an orbital of the distorted cell without it, and moves with its band edge from r²SCAN to HSE06. Counted from the valence-band top, the runs put the level (+2/0) at 0.55 eV.", "An electron that might trap itself beside it wasn't sought. This Pr has no valence electron left to give once the defect's charge is 0, so at +2 the further holes are on the host's atoms, some of which may have formed a new bond. Only the nearest neighbours are listed, so longer bonds may be left out. In such a compound of V, HSE06's gap may be too wide as well as too narrow, and the levels' depths err with it. The edges' error also passes into the formation energies of charged states, and of those with a shallow or localised carrier.", "The remaining notes are on the crystal's structure and ground state.", "The crystal lies 24 meV per atom above another structure of this formula, a measured one (COD 4501809) in space group I4_1/amd."]}, "run_times": {"this_property": ["Our DFT code, r²SCAN single point, 2 runs: 4 s (12 atoms, 75 k-points) and 68 s (96 atoms, 1 k-point) on 4 vCPUs.", "Our DFT code, r²SCAN single point, 3 runs (96 atoms, 1 k-point): from 8 s to 10 s (charged cell) on 16 vCPUs (Intel Xeon), summing to 28 s.", "Our DFT code, HSE06 single point with band energies (12 atoms, 75 k-points, bands at 1 k-point): 24 s on 16 vCPUs (AMD EPYC).", "Our DFT code, r²SCAN single point with band energies, 2 runs (12 atoms, 147 k-points): 5 s (bands at 18 k-points) and 6 s (bands at 4 k-points) on 4 vCPUs.", "Our DFT code, r²SCAN DFPT Γ-point phonons, permittivity and Born charges with their ground state (12 atoms, 128 k-points, further k-points of its own for the field's response): 15 s on 16 vCPUs (AMD EPYC).", "pydefect, finite-size charge corrections, 19 runs: 2 to 10 s each on 4 vCPUs, summing to 56 s.", "Its runs, timed or not, include those on the perfect crystal, and any on an element, but not those behind its hull of competing phases."]}}